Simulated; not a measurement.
{"formula": "Sr8Pd3Pt2", "space_group": "Cmmm", "property": "Bader charges", "method": {"name": "r²SCAN, with Bader's analysis of the density", "program": "our DFT code", "known_error": "In our tests on over 100 crystals, our DFT code's and VASP's mean charges of an element differed by 0.01 e in the median, and by about 0.3 e at most, in perchlorates, where our DFT code's match a calculation with all the electrons."}, "notes": ["Sites are numbered by element in the order of the structure's list, and are given only where an element's atoms differ by 0.05 e or more.", "A Bader charge is not an oxidation state: in a salt it's usually smaller, and in an alloy it also counts how the atoms share the space.", "Our own script averages the atoms' charges, and gives any maximum of the density on a bond between two like atoms of a non-metal or metalloid to those atoms.", "Electrons between the atoms, as in an electride, count as an atom's unless the density has a maximum there.", "The values leave out spin–orbit coupling."], "structure": {"cell": {"a": 10.468, "b": 14.8, "c": 5.21}, "sites": [["Sr", "4i", 0, 0.1268, 0], ["Sr", "4i", 0, 0.3754, 0], ["Sr", "8q", 0.2477, 0.3743, 0.5], ["Pd", "2c", 0.5, 0, 0.5], ["Pd", "4g", 0.2516, 0, 0], ["Pt", "4j", 0, 0.249, 0.5]], "relaxed_in": "r²SCAN", "starting_structure": "a calculated one from the Alexandria database"}, "values": {"mean_charges_e": {"Sr": 1.23, "Pd": -1.75, "Pt": -2.28}, "charges_of_unlike_sites_e": {"Pd1": -1.29, "Pd2": -1.98}, "mean_basin_volumes_Å3": {"Sr": 22.7, "Pd": 40.6, "Pt": 50.0}}, "ground_state": {"method": "r²SCAN", "program": "our DFT code", "energy_above_hull_meV_per_atom": 40, "magnetic_order": "none"}, "run_times": {"this_property": ["Our DFT code, r²SCAN single point with Bader charges (13 atoms, 240 k-points): 21 s on 16 vCPUs (AMD EPYC)."]}}